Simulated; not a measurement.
{"formula": "Cr5Ni5Rh2", "space_group": "C2/m", "property": "plasma frequency and Fermi velocity", "method": {"name": "r²SCAN", "program": "The DFT code and BoltzTraP2 26.3.1", "known_error": "In our tests on 28 metals, its plasma frequencies missed the measured ones by 13% in the median and were mostly too high, most of all in the magnets Fe and FeSn, at 1.7 and 2.6 times the measured."}, "notes": ["BoltzTraP2 interpolated the bands from 4034 irreducible k-points. The sums over the Fermi surface are at 300 K, without spin–orbit coupling. The plasma frequency is Drude's, unscreened. All electrons are taken to have one mean free path λ, which isn't calculated. Correlations that make electrons heavier are left out.", "These are the figures of the magnetic order that is given, and can change much with that order.", "The remaining notes are on the crystal's structure and ground state.", "r²SCAN puts the magnetic metals Cr, Fe and Co too low in energy beside many of their compounds, so one that has been made can seem unstable, most of all where that element is among its competing phases.", "r²SCAN can give a metal moments that are too large, or that the real one lacks, and can choose the wrong order.", "r²SCAN's large moments on Cr made several metals' volumes over 5% too large in our tests."], "values": {"plasma_frequency_eV": 2.0, "rms_fermi_velocity_1e5_m_per_s": 1.27, "resistivity_times_mean_free_path_1e-16_ohm_m2": 17.7, "lowest_plasma_frequency_eV": 1.64, "highest_plasma_frequency_eV": 2.5, "resistivity_times_mean_free_path_along_best_axis_1e-16_ohm_m2": 11.7, "resistivity_times_mean_free_path_along_worst_axis_1e-16_ohm_m2": 25.3}, "structure": {"cell": {"a": 10.92, "b": 3.679, "c": 8.097, "beta": 116.54}, "sites": [["Cr", "2a", 0, 0, 0], ["Cr", "4i", 0.081, 0, 0.7542], ["Cr", "4i", 0.246, 0, 0.2461], ["Ni", "2d", 0, 0.5, 0.5], ["Ni", "4i", 0.3323, 0, 0.0002], ["Ni", "4i", 0.4212, 0, 0.7567], ["Rh", "4i", 0.1631, 0, 0.4992]], "relaxed_in": "r²SCAN", "starting_structure": "a calculated one from the Alexandria database"}, "ground_state": {"method": "r²SCAN", "program": "dft", "energy_above_hull_meV_per_atom": 69, "magnetic_order": "antiferromagnetic"}, "notes_on_the_results": {"notes": ["The plasma frequency is 2.50 eV along b, 1.74 at 16° from [10−1] and 1.64 at 3° from [101], with a root mean square of 2.00. On their own k-mesh, these sums have 1.15 states per eV and atom at the Fermi level.", "The resistivity times λ is 11.7 × 10⁻¹⁶ Ω m² along b, 22.7 at 14° from c and 25.3 at 14° from the normal to the bc plane, with a harmonic mean of 17.7."]}, "run_times": {"this_property": ["r²SCAN single point with band energies, 39 runs (24 atoms, 320 k-points, spin-polarised): from 70 s (bands at 80 k-points) to 5.0 min (bands at 160 k-points) on 16 vCPUs, summing to 97 min.", "BoltzTraP2, band interpolation and Boltzmann transport, 4 runs (24 atoms): from 5 s (40 bands, 80 irreducible k-points) to 15 s (42 bands, 1,430 irreducible k-points) on 4 vCPUs (Intel Xeon), summing to 33 s.", "BoltzTraP2, band interpolation and Boltzmann transport (24 atoms, 42 bands, 4,034 irreducible k-points): 55 s on 32 vCPUs (Intel Xeon).", "Together these used 26 vCPU-hours."]}}